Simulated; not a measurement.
{"formula": "Ga3Bi", "space_group": "Pm-3m", "property": "electric field gradients and quadrupole couplings", "method": {"name": "r²SCAN", "program": "dft", "known_error": "In our tests on 74 crystals, 83 quadrupole couplings of various elements lay typically 10% from the measured ones, and within 25% four times in five, though small ones can be far off."}, "notes": ["The gradients are for atoms at rest. Vzz is the tensor's principal value of largest size. A coupling is the size of eQVzz/h, for the isotope's tabulated quadrupole moment Q (Stone, IAEA, INDC(NDS)-0833, 2021).", "Spin–orbit coupling is left out, which can move the gradients at and beside Bi. In our tests it moved some heavy elements' by next to nothing, and Bi's in Bi₂Se₃ by over half."], "caution": "Some of these results are doubtful; see the notes after them.", "structure": {"cell": {"a": 4.484}, "sites": [["Ga", "3c", 0, 0.5, 0.5], ["Bi", "1a", 0, 0, 0]], "relaxed_in": "r²SCAN", "starting_structure": "a calculated one from the Alexandria database"}, "values": {"sites": {"Ga": {"Vzz_1e21_V_per_m2": 0.95, "asymmetry": 0.0, "Vzz_axis": "along ⟨100⟩", "isotope": "69Ga", "quadrupole_coupling_size_MHz": 3.93, "highest_NQR_line_MHz": 1.97}, "Bi": {"Vzz_1e21_V_per_m2": 0.0}}}, "ground_state": {"method": "r²SCAN", "program": "dft", "energy_above_hull_meV_per_atom": 257, "magnetic_order": "none"}, "notes_on_the_results": {"notes": ["At Ga, a coarser mesh of k-points changes the gradient by 8%.", "Among the atoms of Ga, Vzz lies along 3 different directions.", "By Löwdin's projections, Ga's p orbital along the axis of Vzz holds 0.54 electrons, and the two across it 0.55 each on average. These counts move charge from anions to cations, so they compare only between sites with like neighbours, and to about 0.03 electron. In our tests an imbalance of under 0.2 electron followed the gradient poorly.", "The remaining notes are on the crystal's structure and ground state.", "Another structure of this formula, one built by analogy with a form of Tl₃Bi, in space group P6_3/mmc, lies 35 meV per atom below the crystal."]}, "run_times": {"this_property": ["r²SCAN single point with electric field gradients, 2 runs (4 atoms): 12 s (4,394 k-points) and 20 s (11,664 k-points) on 4 vCPUs (AMD EPYC).", "r²SCAN single point (4 atoms, 2,916 k-points): 12 s on 4 vCPUs (AMD EPYC).", "Together these used 2.9 vCPU-minutes."]}}